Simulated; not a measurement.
{"formula": "SrSc2O4", "space_group": "Pnma", "property": "point defect", "of": {"defect": "Cl on O's site", "site": ["O", "4c", 0.2925, 0.25, 0.8403]}, "method": {"name": "r²SCAN supercell at one k-point, searched from several starting structures in PBEsol, relaxed in VASP, given its energies by single points in our DFT code, corrected for its size, and set against HSE06's band edges", "program": "VASP 6.6.1 for the supercells' structures, with our DFT code for their energies, our DFT code for the band edges and the permittivity, and pydefect 0.10.1 for the correction", "known_error": "Twenty donors' levels were 0.15 eV from measured ones on average, but the seven deeper than 0.1 eV were 0.4 off and the worst 1.4; formation energies were 0.5 eV off for Schottky and Frenkel pairs, nearly all in halides, and a like calculation of neutral oxygen vacancies was 0.8 eV off. All those tests but the oxygen vacancies' had VASP's energies for the supercells, and not our DFT code's. The cells weren't relaxed again in our DFT code, which would usually change the energies only slightly. A capture's relaxation and emission peak are more sensitive to that."}, "notes": ["The remaining notes are on the crystal's structure and ground state.", "The gap in r²SCAN is typically 20 to 30% too narrow, by our tests."], "caution": "Some of these results are doubtful; see the notes after them.", "values": {"host_band_gap_eV": 5.15, "stable_charges": [1, 0], "further_charges_may_be_stable": true, "transition_levels": [{"charges": "+1/0", "above_valence_band_eV": 4.62, "below_conduction_band_eV": 0.54, "kind": "electron localised at the defect"}], "formation_energy_with_fermi_level_at_valence_band_top_eV": {"+1": -1.87, "0": 2.74}, "formation_energy_with_fermi_level_in_mid_gap_eV": 0.7, "growth_for_these_energies": {"favours_the_defect": "most", "chemical_potentials_from_elements_at_0_K_eV": {"Cl": -4.33, "O": -6.24}, "in_equilibrium_with": ["elemental Sr", "solid Sc₂O₃ from the Materials Project", "solid Sr₄OCl₆ from the Materials Project"]}, "unpaired_electrons": {"+1": 0, "0": 1}, "capture_of_a_carrier": {"charge_before": 0, "captures": "hole", "zero_phonon_line_eV": 4.61, "relaxation_energy_eV": 0.77, "mean_phonon_energy_meV": 64, "huang_rhys_factor": 11.9, "classical_barrier_to_nonradiative_capture_eV": 4.81, "emission_peak_if_radiative_eV": 3.85, "emission_width_at_300_K_eV": 0.57}}, "structure": {"cell": {"a": 9.696, "b": 3.186, "c": 11.295}, "sites": [["Sr", "4c", 0.2447, 0.25, 0.1537], ["Sc", "4c", 0.0697, 0.25, 0.39], ["Sc", "4c", 0.0787, 0.25, 0.8939], ["O", "4c", 0.0745, 0.25, 0.5737], ["O", "4c", 0.2925, 0.25, 0.8403], ["O", "4c", 0.3835, 0.25, 0.5205], ["O", "4c", 0.4782, 0.25, 0.2834]], "relaxed_in": "r²SCAN", "starting_structure": "a calculated one from the Alexandria database"}, "ground_state": {"method": "r²SCAN", "program": "our DFT code", "energy_above_hull_meV_per_atom": 0, "magnetic_order": "none"}, "notes_on_the_results": {"notes": ["Charges from +1 to −1 were calculated, in a supercell of 84 atoms whose images lie 9.6 Å apart. There, at one mean-value k-point, away from Γ, VASP relaxed twelve defect structures with PBEsol, and then, with r²SCAN, the best at each charge that the defect held. A relaxation stops, often at its first step in the second functional, once it is predicted to gain under 4 meV more in the first or 8 meV in the second, and that gain is counted. One that runs out of steps may have up to 50 meV left. The size correction (after Kumagai and Oba) uses a static permittivity of 16 to 21 by axis. Of three sites it is on the one that is lowest at a charge of +1, by 0.18 and 0.44 eV in PBEsol. Its other charges were started only there, and on another site its levels may differ. Of the four sites that O has, only three were calculated.", "Aligned by the mean electrostatic potential, HSE06's valence-band top lies 0.71 eV below r²SCAN's, and its conduction-band bottom 0.43 eV above r²SCAN's, whose gap is 4.01 eV with the supercell's settings. Unless it is said below, a deep level stays put while those edges move, so its depth changes by that edge's shift.", "The formation energies and levels are from single points in our DFT code with r²SCAN, at the same k-point, on the structures that VASP relaxed: the perfect cell's and the defect's at a charge of +1, and also as the trapped electron distorts it. The elements' energies are our DFT code's too, as the chemical potentials are. The structures, the spins, the orbitals that decide which states count and the relaxation that follows a capture are VASP's. So are r²SCAN's own gap and band edges above, and the energy by which the perfect crystal traps a carrier, which therefore compares only roughly with the energies here.", "At the level (+1/0) the electron is localised on a single Sc (one with 6 O neighbours). Its energy is taken from the orbital that it fills, in the distorted cell with that orbital empty, since r²SCAN would spread it out, and moves with the conduction-band bottom from r²SCAN to HSE06. It isn't known whether the defect can turn negative, since no starting structure put a second electron into the first one's distortion.", "At a charge of +1, it has 3 Sc at 2.42 to 2.47 Å and 2 Sr at 2.78 Å, where O had 3 Sc at 2.16 Å and 2 Sr at 2.67 Å. At a charge of 0 the defect has the localised electron. 50% of its orbital is on one Sc, with 32% in all on two more Sc nearby. The first Sc's 6 bonds to O, of 2.07 to 2.18 Å, lengthen by between 0.02 and 0.10 Å.", "At a charge of 0 the defect can capture a hole from the valence-band top, which frees 4.61 eV. The atoms then move, by 1.3 amu^½ Å in mass-weighted distance, and give 0.77 eV to phonons, so the emission peaks at 3.85 eV. Of that relaxation, 0.33 eV is the correction for the cell's size, mostly for the ions' polarisation beyond it. The motion and its forces are only those within the cell. By the forces that set off that motion, the phonons' mean energy is 64 meV, and so the Huang–Rhys factor is 12. That makes the band 0.52 eV wide at half its height in the cold, and 0.57 eV at 300 K. The two states' parabolas cross 4.8 eV up, which is the classical barrier to capture without light. Any error in HSE06's gap passes into these energies. Stiff modes rule the phonons' mean energy, so the Huang–Rhys factor is a lower bound. The hole is taken from its band's edge, though by this method it first traps itself in this crystal, by 0.41 eV, which would lower the zero-phonon line by as much. In our tests in GaN, this method's emission peaks were 0.15 to 0.9 eV too low.", "At a charge of −1 the extra electrons spread widely from each of the search's usual starting structures that settled in PBEsol, whose conduction band lies too low. So four distorted starting structures were relaxed again at a k-point where that band lies 0.66 eV higher. None gave a settled structure with those electrons localised in the gap. A DX centre isn't ruled out.", "Cl₂ and O₂ are taken as no richer than at 1000 K and 1 bar, and all else is at 0 K. With the Fermi level less than 1.87 eV above the valence-band top its energy is below zero, so it would form until it had pushed the Fermi level back. The supercell's shape and volume were held, and the strain around this Cl reaches its images, so the formation energies may be too high or too low.", "Only the nearest neighbours are listed, so longer bonds may be left out. HSE06 often makes so wide a gap too narrow, by a few tenths of an eV or, in the widest, by over 2 eV, so levels may lie further from one edge or both than is given, and one just inside the true gap may be missed. The edges' error also passes into the formation energies of charged states, and of those with a shallow or localised carrier.", "The remaining notes are on the crystal's structure and ground state.", "Only estimates put some other structures of this formula higher, so one may still be lower. They rest partly on a stored DFT result in ABINIT's r²SCAN, shifted by a fit to the scale of our DFT code's r²SCAN, and partly on a structure that a learned potential relaxed, and DFT didn't."]}, "run_times": {"this_property": ["Our DFT code, r²SCAN single point (28 atoms, 24 k-points): 12 s on 4 vCPUs (AMD EPYC).", "Our DFT code, HSE06 single point with band energies (28 atoms, 24 k-points, bands at 1 k-point): 1.9 min on 16 vCPUs (AMD EPYC).", "Our DFT code, r²SCAN single point with band energies (28 atoms, 81 k-points, bands at 4 k-points): 7 s on 16 vCPUs (AMD EPYC).", "Our DFT code, r²SCAN DFPT Γ-point phonons, permittivity and Born charges with their ground state (28 atoms, 24 k-points, further k-points of its own for the field's response): 60 s on 16 vCPUs (AMD EPYC).", "pydefect, finite-size charge corrections, 16 runs: 2 to 5 s each on 4 vCPUs (AMD EPYC), summing to 53 s.", "Our DFT code, r²SCAN single point, 3 runs (84 atoms, 1 k-point): from 19 s to 45 s (both of those: charged cell) on 4 vCPUs (Intel Xeon), summing to 93 s.", "Our DFT code, r²SCAN single point with band energies (28 atoms, 81 k-points, bands at 13 k-points): 45 s on 4 vCPUs (Intel Xeon).", "Its runs, timed or not, include those on the perfect crystal, and any on an element, but not those behind its hull of competing phases."]}}